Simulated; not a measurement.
{"formula": "Pt7Sb", "space_group": "Fm-3m", "property": "phonon-limited electrical resistivity", "method": {"name": "Harmonic phonons and their coupling to the electrons by linear response in r²SCAN, without spin–orbit coupling, and then the Boltzmann equation, whose result our own script scales to the converged plasma energy", "program": "dft", "known_error": "In our tests it gave 0.35 to 1.6 times the measured resistivities of 37 compounds, and typically 0.85 times."}, "notes": ["The mesh of phonons stands for a supercell 11 Å wide. The electrons' smearing of 0.4 eV, with which the phonons were calculated, can hide a weak charge-density wave. For the sums over the Fermi surface, the phonons and their coupling were interpolated onto a much denser mesh.", "In our tests on 20 superconductors, λ in r²SCAN was typically 1.5 times the value inferred from experiment."], "caution": "Some of these results are doubtful; see the notes after them.", "values": {"resistivity_300K_microohm_cm": 57, "resistivity_rise_300K_percent_per_K": 0.34, "resistivity_77K_microohm_cm": 13, "resistivity_of_8nm_wire_along_best_of_three_axes_300K_microohm_cm": 67, "current_weighted_mean_free_path_300K_nm": 2.3, "drude_lifetime_300K_fs": 6.1, "electronic_thermal_conductivity_by_wiedemann_franz_300K_W_per_m_K": 13, "plasma_energy_eV": 3.8, "root_mean_square_fermi_speed_1e6_m_per_s": 0.26, "states_of_both_spins_at_fermi_level_per_eV_per_atom": 1.31, "electron_phonon_coupling_lambda": 0.68, "transport_electron_phonon_coupling": 0.77, "phonon_energy_below_which_half_of_the_transport_coupling_lies_meV": 7.0, "phonon_energy_below_which_half_of_the_resistivity_at_77K_lies_meV": 6.5}, "structure": {"cell": {"a": 7.985}, "sites": [["Pt", "4a", 0, 0, 0], ["Pt", "24d", 0, 0.25, 0.25], ["Sb", "4b", 0.5, 0.5, 0.5]], "relaxed_in": "r²SCAN", "starting_structure": "a calculated one from the Materials Project"}, "ground_state": {"method": "r²SCAN", "program": "dft", "energy_above_hull_meV_per_atom": 34, "magnetic_order": "none"}, "notes_on_the_results": {"notes": ["The density of states is averaged over much less than 0.1 eV, and a mean over that range differs from it.", "In μΩ cm, the resistivity is 1207 times the transport coupling, λ_tr, over the square of the plasma energy in eV, times 0.99 for how fully 300 K excites the phonons, and times 0.88 for the rest: the current favours the states that scatter least, and the bands change within kT of the Fermi level. The rise with temperature and the value at 77 K are by Ziman's formula, which at 77 K lay 10 to 80% above the full Boltzmann equation in our tests.", "The mean free path is so short that a real crystal's resistivity would begin to saturate, below the value given. The wire is a square one along an edge of the cubic cell, whose walls scatter every electron diffusely. Wires in other directions may differ: in our two tests on cubic metals, they gave up to 7% more in NiAl, and about twice as much in ReO₃.", "The mean free path isn't scaled to the converged plasma energy, and its convergence with the mesh for the Fermi surface wasn't checked. With an eighth of the points on the mesh for the Fermi surface, the resistivity comes out 8% lower, and the wire's differs by 1%. The density of states on the mesh for the Fermi surface is 5% above the converged one, so λ is probably about as much too high. The figure that is given for the states at the Fermi level is the converged one, and not the mesh's. The phonons' own mesh wasn't refined.", "The Fermi level lies on a narrow peak, where the density of states is 29% above its mean over about 0.2 eV either way. The smeared phonons don't feel that peak, and scattering would wash it out, so λ may be too high. Spin fluctuations are left out, and if they are strong here they would add to the resistivity. Spin–orbit coupling is left out, which may matter with Pt."]}, "run_times": {"this_property": ["r²SCAN single point, 2 runs (8 atoms): 6 s (4×4×4 k-mesh) and 8 s (9×9×9 k-mesh) on 4 vCPUs.", "r²SCAN relaxation (8 atoms, 7×7×7 k-mesh, 2 steps): 4 s on 4 vCPUs (AMD EPYC 9R45).", "r²SCAN DFPT electron–phonon coupling with its ground state, Boltzmann resistivity and Eliashberg equations (8 atoms, 6×6×6 k-mesh, 2×2×2 q-mesh, 16×16×16 fine k- and q-mesh): 16 min on 16 vCPUs (AMD EPYC).", "Together these used 4.3 vCPU-hours."]}}